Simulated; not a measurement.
{"formula": "MnFe3P4", "space_group": "Pm", "property": "band gap", "method": {"name": "HSE06, without phonons or spin–orbit coupling", "program": "dft", "known_error": "In our tests HSE06 closed several narrow gaps, of up to 0.3 eV, and an optical one of 0.75 eV. A zero can also be false where the real crystal has a lower symmetry."}, "notes": ["The run keeps the crystal's symmetry, so it could miss a gap that needs orbitals or charges to order.", "The remaining notes are on the crystal's structure and ground state.", "r²SCAN puts the magnetic metals Cr, Fe and Co too low in energy beside many of their compounds, so one that has been made can seem unstable, most of all where that element is among its competing phases.", "r²SCAN can give a metal moments that are too large, or that the real one lacks, and can choose the wrong order."], "structure": {"cell": {"a": 5.172, "b": 3.095, "c": 5.765, "beta": 90.12}, "sites": [["Mn", "1a", 0, 0, 0], ["Fe", "1a", 0.4982, 0, 0.0988], ["Fe", "1b", 0.4961, 0.5, 0.5024], ["Fe", "1b", 0.9963, 0.5, 0.6019], ["P", "1a", 0.1919, 0, 0.3703], ["P", "1a", 0.686, 0, 0.7291], ["P", "1b", 0.3109, 0.5, 0.8674], ["P", "1b", 0.802, 0.5, 0.2345]], "relaxed_in": "r²SCAN", "starting_structure": "a calculated one from the Open Quantum Materials Database"}, "values": {"band_gap_eV": 0.0}, "ground_state": {"method": "r²SCAN", "program": "dft", "energy_above_hull_meV_per_atom": 23, "band_gap_eV": 0.0, "magnetic_order": "antiferromagnetic"}, "run_times": {"this_property": ["HSE06 single point with band energies (16 atoms, 108 k-points, bands at 14 k-points, spin-polarised): 19 min on 16 vCPUs (AMD EPYC).", "HSE06 single point (16 atoms, 108 k-points, spin-polarised): 8.3 min on 16 vCPUs (AMD EPYC).", "Together these used 7.2 vCPU-hours."]}}